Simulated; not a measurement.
{"formula": "FePdAu", "space_group": "Cmcm", "property": "electric field gradients and quadrupole couplings", "method": {"name": "r²SCAN", "program": "our DFT code", "known_error": "These runs use our DFT code's usual PAW data, as the ground state did."}, "notes": ["The gradients are for atoms at rest. Vzz is the tensor's principal value of largest size. A coupling is the size of eQVzz/h, for the isotope's tabulated quadrupole moment Q (Stone, IAEA, INDC(NDS)-0833, 2021).", "Spin–orbit coupling is left out, which can move the gradients at and beside Au. In our tests it moved some heavy elements' by next to nothing, and Bi's in Bi₂Se₃ by over half.", "The gradients are those of the magnetic state, whose order, uneven filling of the orbitals or slight distortion can give a site a gradient or an asymmetry that the structure's symmetry forbids. Where it makes a site's atoms differ, the largest is given. An NQR line leaves out the hyperfine field of that order, which would split it.", "The remaining notes are on the crystal's structure and ground state.", "r²SCAN puts the magnetic metals Cr, Fe and Co too low in energy beside many of their compounds, so one that has been made can seem unstable, most of all where that element is among its competing phases.", "r²SCAN can give a metal moments that are too large, or that the real one lacks, and can choose the wrong order."], "caution": "Some of these results are doubtful; see the notes after them.", "values": {"sites": {"Fe": {"Vzz_1e21_V_per_m2": 3.8, "asymmetry": 0.44}, "Pd": {"Vzz_1e21_V_per_m2": 4.79, "asymmetry": 0.44, "isotope": "105Pd", "quadrupole_coupling_size_MHz": 76.4, "highest_NQR_line_MHz": 22.1}, "Au": {"Vzz_1e21_V_per_m2": -2.72, "asymmetry": 0.4, "Vzz_axis": "along c", "isotope": "197Au", "quadrupole_coupling_size_MHz": 36.0, "highest_NQR_line_MHz": 18.5}}}, "structure": {"cell": {"a": 3.851, "b": 11.883, "c": 3.943}, "sites": [["Fe", "4c", 0, 0.0761, 0.25], ["Pd", "4c", 0, 0.4237, 0.25], ["Au", "4c", 0, 0.7485, 0.25]], "relaxed_in": "r²SCAN", "starting_structure": "a calculated one from the Alexandria database"}, "ground_state": {"method": "r²SCAN", "program": "our DFT code", "energy_above_hull_meV_per_atom": 61, "magnetic_order": "ferromagnetic"}, "notes_on_the_results": {"notes": ["By Löwdin's projections in our DFT code, Au's d orbitals hold 9.71 electrons, and dxy + dx²−y² − (dxz + dyz)/2 − dz² is 0.00, with z along the axis of Vzz. These counts move charge from anions to cations, so they compare only between sites with like neighbours, and to about 0.03 electron. A positive imbalance makes Vzz more positive, but uneven p orbitals, which aren't counted, often outweigh it.", "The gradient at Pd is what is left of large parts that cancel. In our repeats of gradients over 0.3 × 10²¹ V/m² that passed our other checks, our DFT code's and VASP's sizes differed by over a quarter at 3 of 36 sites of Pd.", "The gradient at Au is less sure than the known error says. Those of linear gold(I) were 11 to 38% too small, and those of square-planar gold(III) up to 1.9 mm/s off, most of all where the measured one is near zero.", "At Fe and Pd, a coarser mesh of k-points may change the gradient by up to a quarter, or by 0.04 × 10²¹ V/m² where it is small."]}, "run_times": {"this_property": ["Our DFT code, r²SCAN single point with electric field gradients, 3 runs (6 atoms, 4,116 k-points, spin-polarised): 59 s to 2.3 min each on 16 vCPUs (Intel Xeon), summing to 4.3 min.", "Our DFT code, r²SCAN search for the lowest filling of the orbitals with electric field gradients (6 atoms, 4,116 k-points, spin-polarised): 2.4 min on 16 vCPUs (Intel Xeon).", "Our DFT code, r²SCAN single point with electric field gradients on a coarser k-mesh as a check, 3 runs (6 atoms, 2,112 k-points, spin-polarised): 42 to 65 s each on 16 vCPUs (Intel Xeon), summing to 2.7 min.", "Our DFT code, r²SCAN search for the lowest filling of the orbitals with electric field gradients on a coarser k-mesh as a check (6 atoms, 2,112 k-points, spin-polarised): 92 s on 16 vCPUs (Intel Xeon).", "Our DFT code, r²SCAN single point (6 atoms, 972 k-points, spin-polarised): 2.5 min on 4 vCPUs (Intel Xeon).", "Together these used 3.1 vCPU-hours."]}}